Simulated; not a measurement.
{"formula": "SrZrO3", "space_group": "Pm-3m", "property": "Seebeck coefficient against doping and temperature", "of": {"carriers": "electrons"}, "method": {"name": "Boltzmann equation at a constant relaxation time, on HSE06's bands with spin–orbit coupling, as our own script fitted them to its levels and r²SCAN's", "program": "The DFT code and BoltzTraP2 26.3.1"}, "notes": ["BoltzTraP2 interpolated the bands from 123 k-points that symmetry leaves distinct, and misses further points near the edges by about 1 meV.", "Each mass is that of one parabolic band with as many electrons and the same conductivity or Seebeck coefficient.", "While one sign of carrier conducts, the coefficient depends on how the relaxation time changes with energy, and not on its length. The second set of values has scattering in proportion to the density of states, which in doped crystals missed measurements by more, nearly always falling short, and sometimes had the wrong sign.", "Doping only moves the Fermi level in the static crystal's bands, which is crude at 10²¹ per cm³. Phonon drag and polarons are left out, and whether the crystal can be so doped or so heated isn't calculated.", "The remaining notes are on the crystal's structure and ground state.", "The gap in r²SCAN is typically 20 to 30% too narrow, by our tests."], "caution": "Some of these results are doubtful; see the notes after them.", "structure": {"cell": {"a": 4.147}, "sites": [["Sr", "1a", 0, 0, 0], ["Zr", "1b", 0.5, 0.5, 0.5], ["O", "3c", 0, 0.5, 0.5]], "relaxed_in": "r²SCAN", "starting_structure": "a calculated one from the Materials Project"}, "values": {"net_doping_per_cm3": [1e+18, 1e+19, 1e+20, 1e+21], "seebeck_coefficient_microvolt_per_K": {"300 K": [-522, -327, -153, -45], "600 K": [-624, -427, -236, -88], "900 K": [-684, -486, -291, -125]}, "seebeck_coefficient_with_scattering_by_density_of_states_microvolt_per_K": {"300 K": [-446, -256, -105, -23], "600 K": [-557, -361, -178, -50], "900 K": [-618, -420, -229, -78]}, "conductivity_over_relaxation_time_1e18_per_ohm_m_s": {"300 K": [0.047, 0.47, 4.8, 47], "600 K": [0.048, 0.48, 4.8, 47], "900 K": [0.048, 0.48, 4.8, 46]}, "fermi_level_above_the_conduction_band_bottom_eV": {"300 K": [-0.08, -0.02, 0.06, 0.27], "600 K": [-0.23, -0.11, 0.02, 0.26], "900 K": [-0.4, -0.22, -0.03, 0.24]}, "conductivity_mass_in_electron_masses": {"300 K": [0.6, 0.6, 0.59, 0.6], "600 K": [0.59, 0.59, 0.58, 0.6], "900 K": [0.59, 0.59, 0.59, 0.61]}, "seebeck_mass_in_electron_masses": {"300 K": [1.2, 1.3, 1.4, 1.5], "600 K": [1.4, 1.4, 1.4, 1.6], "900 K": [1.5, 1.5, 1.5, 1.6]}, "highest_power_factor_over_relaxation_time_1e10_W_per_m_K2_s": {"300 K": 12, "600 K": 37, "900 K": 73}, "doping_at_that_power_factor_per_cm3": {"300 K": 2e+20, "600 K": 7e+20, "900 K": 1e+21}, "seebeck_coefficient_at_that_power_factor_microvolt_per_K": {"300 K": -113, "600 K": -108, "900 K": -125}, "gap_of_these_bands_eV": 4.84}, "ground_state": {"method": "r²SCAN", "program": "dft", "energy_above_hull_meV_per_atom": 51, "magnetic_order": "none"}, "notes_on_the_results": {"notes": ["The bands are r²SCAN's, corrected by a fit to HSE06's own levels at 58 k-points. Near the edges the fit misses a point that is left out of it by about 2 meV, on average.", "The bands have a gap of 4.84 eV, against a gap of 3.87 eV in r²SCAN with spin–orbit coupling.", "Within 0.3 eV of their bottom, the conduction bands have minima at Γ (one valley, shared by 2 bands) and at Γ (one valley, 0.07 eV higher).", "The highest power factor is sought among the dopings of 10¹⁷ to 10²¹ per cm³ that give the coefficient the carriers' own sign, and leave the Fermi level within 0.5 eV of the gap. At 900 K it is still rising at one of those limits.", "The remaining notes are on the crystal's structure and ground state.", "The crystal lies 51 meV per atom above another structure of this formula, a measured one (COD 1528398) in space group Pnma."], "on_the_method": {"known_error": "In our only tests with gaps over 1 eV in r²SCAN, on three oxides and TiCoSb, whose gaps reach 2.2 eV, it fell short of all 14 measured coefficients, typically by a third."}}, "run_times": {"this_property": ["r²SCAN+SOC single point with band energies, 3 runs (5 atoms, 128 k-points): from 8 s (bands at 18 k-points) to 13 s (bands at 35 k-points) on 4 vCPUs (AMD EPYC), summing to 31 s.", "r²SCAN+SOC single point with band energies (5 atoms, 128 k-points, bands at 136 k-points): 11 s on 16 vCPUs (AMD EPYC).", "Gaussian-process model of a hybrid's correction to the bands, 3 runs: 1 to 2 s each on 4 vCPUs (Intel Xeon), summing to 4 s.", "HSE06+SOC single point with band energies, 2 runs (5 atoms, 5×5×5 k-mesh, light settings): 31 s (bands at 28 k-points) and 48 s (bands at 20 k-points) on 16 vCPUs (AMD EPYC).", "BoltzTraP2, band interpolation and Boltzmann transport (5 atoms, 9 bands, 123 irreducible k-points): 10 s on 4 vCPUs (Intel Xeon).", "BoltzTraP2, band interpolation and search for valleys (5 atoms, 9 bands, 123 irreducible k-points): 5 s on 4 vCPUs (Intel Xeon).", "Together these used 27 vCPU-minutes."]}}